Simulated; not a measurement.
{"formula": "C10H10O5Pb", "space_group": "P-1", "property": "orbital make-up of the electronic states", "method": {"name": "r²SCAN+rVV10, with Löwdin's projections of the states", "program": "our DFT code", "known_error": "In our tests on 61 crystals, our DFT code and VASP agreed within 0.05 eV on a centre and 1 point on a share nine times in ten, but another choice of orbitals often changes a share by 10 to 60% of itself, and typically moves a centre by 0.1 eV, or by 0.3 for an early metal's d and 0.7 for a metal's p."}, "notes": ["Our DFT code projects the states on free atoms' orbitals, made orthogonal by Löwdin's method, and our own script averages over energy, so counts and shares are approximate.", "A shell's centre is the mean energy of the middle 80% of its filled states, over all its element's atoms, and its marks are the means around their 10% and 90% points. Its count includes its share of the bonds, so a formally empty shell has one too.", "What a shell has below the lowest energy that is counted, as in the 2s bands of N, O and F, is left out, so its count can be short.", "Energies are from the valence-band top, and states are counted down to −12 eV, or −17 for Pb 6s. A shell may have gaps between its marks, so its centre is a mean and needn't be a level. Weight in a distant band can pull a mark far out, and the centre too.", "The shares of the highest filled and the lowest empty state are means over any states that are degenerate with them. Those within 0.3 eV can differ, since a flatter band nearby can outweigh that state.", "The rest of the states lies in shells that aren't named, such as most elements' outer s, or in no orbital, as between the atoms.", "These states are calculated without spin–orbit coupling, which would split Pb 6p.", "The remaining notes are on the crystal's structure and ground state.", "The gap in r²SCAN+rVV10 is typically 20 to 30% too narrow, by our tests."], "caution": "The crystal's structure or ground state is in some doubt; see the notes after the results.", "values": {"filled_shells": {"Pb 6s": {"electrons_per_atom": 1.9, "centre_eV": -5.24, "lower_mark_eV": -8.4, "upper_mark_eV": -0.6}, "Pb 6p": {"electrons_per_atom": 0.9, "centre_eV": -3.71, "lower_mark_eV": -7.5, "upper_mark_eV": -1.1}, "H 1s": {"electrons_per_atom": 0.6, "centre_eV": -5.49, "lower_mark_eV": -8.7, "upper_mark_eV": -2.9}, "C 2p": {"electrons_per_atom": 2.6, "centre_eV": -4.8, "lower_mark_eV": -8.7, "upper_mark_eV": -1.1}, "O 2p": {"electrons_per_atom": 4.7, "centre_eV": -3.44, "lower_mark_eV": -7.4, "upper_mark_eV": -0.8}}, "shares_within_0.3_eV_of_the_valence_band_top_percent": {"O 2p": 47, "C 2p": 35, "Pb 6s": 11, "H 1s": 2, "Pb 6p": 2, "the rest": 3}, "shares_within_0.3_eV_of_the_conduction_band_bottom_percent": {"C 2p": 80, "H 1s": 6, "O 2p": 3, "Pb 6p": 1, "the rest": 10}, "shares_of_the_highest_filled_state_percent": {"C 2p": 43, "O 2p": 41, "Pb 6s": 10, "H 1s": 2, "Pb 6p": 1, "the rest": 3}, "shares_of_the_lowest_empty_state_percent": {"C 2p": 76, "H 1s": 7, "O 2p": 4, "Pb 6p": 1, "the rest": 11}}, "structure": {"cell": {"a": 7.162, "b": 7.902, "c": 9.472, "alpha": 83.57, "beta": 76.52, "gamma": 73.03}, "sites": [["Pb", "2i", 0.2386, 0.1236, 0.4024], ["H", "2i", 0.1034, 0.0383, 0.0331], ["H", "2i", 0.0878, 0.3179, 0.7203], ["H", "2i", 0.2328, 0.575, 0.1605], ["H", "2i", 0.2719, 0.7993, 0.8801], ["H", "2i", 0.2755, 0.3915, 0.7597], ["H", "2i", 0.273, 0.7374, 0.3935], ["H", "2i", 0.3332, 0.6577, 0.7384], ["H", "2i", 0.4233, 0.1042, -0.0803], ["H", "2i", 0.4922, 0.3694, -0.0131], ["H", "2i", 0.4823, 0.7444, 0.4078], ["C", "2i", -0.0172, 0.5709, 0.8134], ["C", "2i", 0.0199, 0.7245, 0.8488], ["C", "2i", 0.1307, 0.1582, 0.0584], ["C", "2i", 0.138, 0.4365, 0.7184], ["C", "2i", 0.2044, 0.4581, 0.1294], ["C", "2i", 0.1979, 0.4923, 0.5591], ["C", "2i", 0.2152, 0.7682, 0.7912], ["C", "2i", 0.2087, 0.9247, 0.6814], ["C", "2i", 0.3129, 0.1917, -0.0022], ["C", "2i", 0.3504, 0.3423, 0.0345], ["O", "2i", 0.0522, -0.0005, 0.6338], ["O", "2i", 0.1075, 0.6408, 0.5101], ["O", "2i", 0.3407, 0.3817, 0.4835], ["O", "2i", 0.3773, 0.7984, 0.3525], ["O", "2i", 0.3645, 0.9753, 0.6367]], "relaxed_in": "r²SCAN+rVV10", "starting_structure": "a measured one from the Crystallography Open Database"}, "ground_state": {"method": "r²SCAN+rVV10", "program": "our DFT code", "energy_above_hull_meV_per_atom": 117, "magnetic_order": "none"}, "notes_on_the_results": {"notes": ["The remaining notes are on the crystal's structure and ground state.", "The crystal's relaxation moved far from the starting structure.", "Its volume ends 8% smaller and its cell's c ends 10% shorter than in the measured structure from which it began. The calculation leaves out thermal and zero-point expansion."]}, "run_times": {"this_property": ["Our DFT code, r²SCAN+rVV10 single point with density of states (52 atoms, 48 k-points, 432-point k-mesh for the density of states): 2.1 min on 16 vCPUs (AMD EPYC)."]}}